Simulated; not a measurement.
{"series": "Binding of L, with a charge of −1, to give Mo(IV) with 6 × L, at a net charge of −2", "what_changes": "the ligand L", "about": "These values are gathered from the members' own records, and the series may have further members that aren't given here. A pair of members is compared in the methods that have both. The methods disagree on it if two put it in opposite orders, each by more than any stated margin, and it's otherwise too close to tell if one is within that margin. Signs are counted likewise. A percentage is null where the mean size is within the margin. Agreement between methods doesn't show that they're right.", "quantities": [{"quantity": "log₁₀ K of binding, with 12 outer waters", "methods_and_checks": ["Single points in def2-TZVPD and SMD water, with any CCSD(T) in a local approximation (DLPNO) and near its basis limit, on B3LYP-D4's structures and vibrations of the lowest forms that a learned potential proposed, at 25 °C. Any CCSD(T) has ωB97M-V's outer waters. All methods share their arrangements, which scatter by about 6 kJ/mol a solute, so small differences between members may be chance. Against 553 binding constants that were measured, or follow from measured constants, ωB97M-V's values with 12 outer waters were 2.5 powers of ten off on average (50% of their mean size), with a mean error of +1.8. The other methods' average misses were: PBE0-D3(BJ) 3.3, r²SCAN-D4 2.9, CCSD(T) 2.5 (on 131). Between like-charged cases that differ only in the ion or the ligand, the 2741 changes were off by 67% of their measured mean size, and 92% of the 1754 of a power of ten or more had the right sign. Within one oxidation state, the 2708 changes were off by 67% of their measured mean size, and 92% of the 1736 of a power of ten or more had the right sign. The check of ωB97M-V, whose marks were 2 powers of ten, 50% and 85%, was missed."], "members": [{"member": "chloride, as Cl⁻", "note": "[MoCl₅(H₂O)]⁻ + Cl⁻ ⇌ [MoCl₆]²⁻ + H₂O. Its record lists a doubt.", "ωB97M-V": -5.4, "PBE0-D3(BJ)": -6.1, "r²SCAN-D4": -6.8}, {"member": "fluoride, as F⁻", "note": "[MoF₅(H₂O)]⁻ + F⁻ ⇌ [MoF₆]²⁻ + H₂O.", "ωB97M-V": -0.7, "PBE0-D3(BJ)": -2.1, "r²SCAN-D4": -1.9}], "agreement": {"margin": 0.5, "all methods": {"on_each_member's_sign": {"agree": 2, "disagree": 0}, "on_each_pair's_order": {"agree": 1, "disagree": 0}}, "PBE0-D3(BJ) against ωB97M-V": {"on_each_member's_sign": {"agree": 2, "disagree": 0}, "on_each_pair's_order": {"agree": 1, "disagree": 0}, "mean_difference": -1.05, "mean_absolute_difference_as_percent_of_the_mean_size": 34.4, "mean_absolute_difference_in_changes_between_members_as_percent_of_their_mean_size": 14.9}, "r²SCAN-D4 against ωB97M-V": {"on_each_member's_sign": {"agree": 2, "disagree": 0}, "on_each_pair's_order": {"agree": 1, "disagree": 0}, "mean_difference": -1.3, "mean_absolute_difference_as_percent_of_the_mean_size": 42.6, "mean_absolute_difference_in_changes_between_members_as_percent_of_their_mean_size": 4.3}}}, {"quantity": "log₁₀ K of binding, with no outer waters", "methods_and_checks": ["Single points in def2-TZVPD and SMD water, with any CCSD(T) in a local approximation (DLPNO) and near its basis limit, on B3LYP-D4's structures and vibrations of the lowest forms that a learned potential proposed, at 25 °C. Each species' form was chosen by ωB97M-V, allowing for outer waters, and so needn't be its lowest without them, or in another method. Against 553 binding constants that were measured, or follow from measured constants, ωB97M-V's values with no outer waters were 9.3 powers of ten off on average (185% of their mean size), with a mean error of +9.3. The other methods' average misses were: PBE0-D3(BJ) 10.0, r²SCAN-D4 10.1, LC-ωPBE-D3(BJ) 10.4, CCSD(T) 9.1 (on 188). Between like-charged cases that differ only in the ion or the ligand, the 2741 changes were off by 121% of their measured mean size, and 93% of the 1754 of a power of ten or more had the right sign. Within one oxidation state, the 2708 changes were off by 120% of their measured mean size, and 93% of the 1736 of a power of ten or more had the right sign. The check of ωB97M-V, whose marks were 2 powers of ten, 50% and 85%, was missed."], "members": [{"member": "chloride, as Cl⁻", "note": "[MoCl₅(H₂O)]⁻ + Cl⁻ ⇌ [MoCl₆]²⁻ + H₂O. Its record lists a doubt.", "ωB97M-V": 4.8, "PBE0-D3(BJ)": 5.2, "r²SCAN-D4": 4.7, "LC-ωPBE-D3(BJ)": 5.1}, {"member": "fluoride, as F⁻", "note": "[MoF₅(H₂O)]⁻ + F⁻ ⇌ [MoF₆]²⁻ + H₂O.", "ωB97M-V": 14.5, "PBE0-D3(BJ)": 14.3, "r²SCAN-D4": 14.9, "LC-ωPBE-D3(BJ)": 13.8}], "agreement": {"margin": 0.5, "all methods": {"on_each_member's_sign": {"agree": 2, "disagree": 0}, "on_each_pair's_order": {"agree": 1, "disagree": 0}}, "PBE0-D3(BJ) against ωB97M-V": {"on_each_member's_sign": {"agree": 2, "disagree": 0}, "on_each_pair's_order": {"agree": 1, "disagree": 0}, "mean_difference": 0.1, "mean_absolute_difference_as_percent_of_the_mean_size": 3.1, "mean_absolute_difference_in_changes_between_members_as_percent_of_their_mean_size": 6.2}, "r²SCAN-D4 against ωB97M-V": {"on_each_member's_sign": {"agree": 2, "disagree": 0}, "on_each_pair's_order": {"agree": 1, "disagree": 0}, "mean_difference": 0.15, "mean_absolute_difference_as_percent_of_the_mean_size": 2.6, "mean_absolute_difference_in_changes_between_members_as_percent_of_their_mean_size": 5.2}, "LC-ωPBE-D3(BJ) against ωB97M-V": {"on_each_member's_sign": {"agree": 2, "disagree": 0}, "on_each_pair's_order": {"agree": 1, "disagree": 0}, "mean_difference": -0.2, "mean_absolute_difference_as_percent_of_the_mean_size": 5.2, "mean_absolute_difference_in_changes_between_members_as_percent_of_their_mean_size": 10.3}}}, {"quantity": "the product's shortest bond from the centre to that ligand, in Å", "methods_and_checks": ["B3LYP-D4 in C-PCM water, with no outer waters. Each species' form was chosen by ωB97M-V, allowing for outer waters, and so needn't be its lowest without them, or in another method."], "members": [{"member": "chloride, as Cl⁻", "note": "In [MoCl₆]²⁻.", "B3LYP-D4": 2.418}, {"member": "fluoride, as F⁻", "note": "In [MoF₆]²⁻.", "B3LYP-D4": 1.975}]}]}